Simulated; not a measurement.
{"defect": "Ga in place of Si", "place": "1.3 Å into the amorphous SiO₂ from interface 2, GaN(1-100) under SiO₂", "stack": "SiO₂ on GaN(1-100)", "series": ["Ga on the Si site of amorphous SiO₂ in a stack of SiO₂ on GaN(1-100), by its depth at interface 2, GaN(1-100) under SiO₂"], "model": "The clean cell has 269 atoms and is 12.7 × 10.4 Å in the plane. It repeats 13 Å of GaN and 12 Å of amorphous SiO₂, with no vacuum. In the plane the GaN has r²SCAN's lattice constant (a = 3.184 Å). The film is one small, fully bonded network of about 2.2 g/cm³, which stands in for the glass. Each face has seven Ga–O and seven N–Si bonds to the film. The cell is one of 48 networks that were annealed by switching bonds under a model of springs, with four H atoms on chosen sorts of site. The learned potential PET-MAD relaxed the lowest, and r²SCAN chose among eight for a low energy, a clean gap, a small field in the channel and a usual density. The cell was aged until 47 anneals and pushes with PET-MAD proposed nothing that r²SCAN put 0.01 eV lower. r²SCAN then relaxed its atoms and its period. A real interface has many local structures, and this is only one.", "method": "Plane-wave PAW DFT in our DFT code, with waves that fade out about a cutoff of 510 eV and end at 561, the one k-point (¼, ¼, ¼) and 0.01 eV of Gaussian smearing. The meta-GGA r²SCAN and the screened hybrid HSE06 each relaxed all the atoms, at a fixed lattice. The learned potential PET-MAD, which knows no charge, relaxed 46 starts near this site and proposed 11 forms. Rough neutral single points, and then the relaxed states' orbitals, suggested which charges could be stable with the Fermi level between about -1.2 and 4.8 eV on HSE06's scale below. No charge past ±4 was tried, nor past ±2 in a cell that differs from the clean one only by an O atom or an added H. r²SCAN relaxed the likeliest forms, and some that were built by rule, with the charge +1, 0 or −1. In each charge that it held, it also relaxed any new form among the lowest two that another learned potential found from those forms and 32 or more distortions. That search had two rounds, whose starts and forms are counted together, repeats included. The second had more and other distortions, and handed up to twice as many forms to r²SCAN. HSE06 relaxed the lowest of them and further starts, with the charge +1, 0 or −1. Each charge's lowest state was then solved again, in every functional, with a free spin and a search for lower electronic states. A charge counts only if it stays at the defect. Its periodic images are removed by this study's own solution of Komsa and Pasquarello's model, with a Gaussian charge and a fitted dipole between layers of calculated permittivity, lined up at the far atoms. As a check, HSE06 relaxed each state again in a cell of twice the area, without that search. A layer's band edges are calculated apart, in the same functional on a k-mesh, and lined up by the potential at its inner atoms. They are the bulk material's, and lack a thin layer's confinement, though a monolayer's are those of the lone sheet. A crystal's have r²SCAN's shift from spin–orbit coupling, which nothing else has, and a glass's lie in the tails of its bands. No energy has vibrations or temperature.", "known_errors": "Against 10 measured levels of dangling bonds at Si and SiC under SiO₂, HSE06 was 0.58 eV off on average (28% of the gap). That failed our check, as it did no better between like cases than predicting no change. On Si its +1/0 levels were on average 0.31 eV too low (28%), and its 0/−1 levels 0.13 eV too high (12%). On SiC those of a C adatom over a second-layer C, which may not be the measured centre, were 2.01 eV too high (62%). On the hollow site, which was tried afterwards, its +1/0 level was 0.43 eV too low (13%), and its 0/−1 level 0.92 eV too high (28%). Against 46 measured levels of main-group defects in bulk crystals, placed in the middle of such stacks' channels, HSE06 gave a value for 43, and was 0.13 eV off on average (7% of the gap). That missed our marks, but beat predicting no change between like cases. Against 24 measured levels of transition metals placed likewise, HSE06 was 0.18 eV off on average (13% of the gap). That passed our check. Against 9 measured levels in insulators, which are less surely assigned, HSE06 gave a value for 7, and was 0.54 eV off on average (8% of the insulator's calculated gap), mostly too low. That missed our marks, but beat predicting no change between like cases. Against 36 measured valence offsets at insulators, HSE06 was 0.73 eV off on average (36% of their size), mostly too low. That missed our marks, but beat predicting no change between like cases. HSE06's isotropic hyperfine couplings were a median of 22% from 9 measured ones. That missed our marks, but beat predicting no change between like cases. A 4×4 k-mesh moved r²SCAN's formation energies of seven defects by up to 0.03 eV (about 1%) in a stack on Si that is 12 Å wide, and a Si vacancy's by 0.18 eV (about 5%) in one of 11 Å. The search for forms had one round unless the method says two, and it can miss a lower one, above all in a glass. After one round, a harder search put some charge over 0.1 eV lower in r²SCAN in 18 of 70 random defects, by 0.55 eV on average (19% of those formation energies) and up to 1.3. After two, a third round did so in 8 of 50 others, by 0.47 eV on average (23% of those formation energies) and up to 1.0. A state with fewer than two unpaired electrons had our DFT code's light search for lower electronic states, and its standard one lowered none of 180 such states. In 139 defects, VASP's r²SCAN levels on the same structures differed by 0.02 eV on average (0.8% of the first layer's HSE06 gap).", "notes": ["In HSE06 these atoms have left their sites in the clean stack, by up to 1.8 Å: in charge +1, O229. The energies and levels of such a charge include that rearrangement.", "In HSE06's charge +1 the stack's own anions have bonded to each other (N14–O229), which takes two holes. A level that makes such a bond may be the stack's own, and the search reaches it beside only some defects.", "The defect may have further levels in its own layer's wider gap, since a charge whose orbital lies in the bands of GaN can't be kept on it here."], "conventions": "Edges, levels and orbitals count from each functional's own valence edge of GaN, where that layer comes nearest to the defect. A formation energy has the Fermi level there, and exchanges atoms with α-Ga and Si. A solid element has its r²SCAN structure, a dense k-mesh, and no spin unless it's Cr, Mn, Fe, Co or Ni. A hybrid's energy for a metal is a doubtful zero, as the program often warned there of an unstable state, and its search lowered Co and Ni by 0.1 to 0.3 eV an atom. Atoms keep their numbers in the clean stack. The near atoms' places count from the defect's centre, with z across the layers. Each is at its periodic image nearest that, so a bond may cross the cell's edge. An IAO charge is an atom's charge in our DFT code's intrinsic atomic orbitals. A distortion includes any shift of whole layers against each other, which so small a cell can exaggerate.", "the_site_in_the_clean_stack_in_HSE06": {"atoms": [{"atom": "Si192", "bonds_angstrom": ["O 1.585", "O 1.618", "O 1.629", "N 1.831"], "bond_angles_degrees": [103.1, 104.0, 105.8, 106.8, 115.9, 120.3], "iao_charge": 1.73}]}, "band_edges_eV": {"HSE06": {"GaN": {"valence": 0.0, "conduction": 3.21}, "amorphous SiO₂": {"valence": -1.23, "conduction": 6.24}}, "HISS": {"GaN": {"valence": 0.0, "conduction": 4.06}, "amorphous SiO₂": {"valence": -1.46, "conduction": 7.08}}, "TASK": {"GaN": {"valence": 0.0, "conduction": 3.11}, "amorphous SiO₂": {"valence": -1.05, "conduction": 7.45}}, "r²SCAN": {"GaN": {"valence": 0.0, "conduction": 2.36}, "amorphous SiO₂": {"valence": -0.95, "conduction": 5.42}}, "G₀W₀ from HSE06, in the bulk crystal, on HSE06's scale, with no like correction to the defect's levels": {"known_error": "G₀W₀'s edges aren't shown to be better than the hybrids'. It has no vertex terms or vibrations, its gap of Si is 1.41 eV, or 26% over the 1.12 measured at room temperature, and a start from r²SCAN made seven crystals' gaps 6 to 15% narrower.", "GaN": {"valence": -0.8, "conduction": 3.11}}}, "lowest held charges as the Fermi level rises through the gap of GaN": {"HSE06": ["+1", "0", "−1"], "HISS": ["+1", "0", "−1"], "TASK": ["+1", "0", "−1"], "r²SCAN": ["0", "−1"]}, "charge_transition_levels": [{"charges": "+1/0", "eV": {"HSE06": 0.81, "HISS": 1.12, "TASK": 0.06, "r²SCAN": -0.01}, "against GaN": {"in the gap": ["HSE06", "HISS", "TASK"], "under the valence edge": ["r²SCAN"]}, "in_HSE06": {"both_charges_can_be_the_lowest": true, "mass_weighted_distortion_angstrom_root_u": 13.0, "note": "The two charges differ in their bonds, so the distortion and any relaxation energy include that rebonding, which may have a barrier.", "from the edges of GaN, eV": {"over_valence": 0.81, "under_conduction": 2.4}, "from the edges of amorphous SiO₂, eV": {"over_valence": 2.04, "under_conduction": 5.43}, "eV in a cell of twice the area": 0.78}}, {"charges": "0/−1", "eV": {"HSE06": 0.88, "HISS": 1.25, "TASK": 0.29, "r²SCAN": 0.38}, "against GaN": {"in the gap": ["HSE06", "HISS", "TASK", "r²SCAN"]}, "in_HSE06": {"both_charges_can_be_the_lowest": true, "mass_weighted_distortion_angstrom_root_u": 2.8, "from the edges of GaN, eV": {"over_valence": 0.88, "under_conduction": 2.33}, "from the edges of amorphous SiO₂, eV": {"over_valence": 2.11, "under_conduction": 5.37}, "at the fixed atoms of charge 0": {"vertical_level_eV": 2.02, "relaxation_energy_eV": 1.14}, "at the fixed atoms of charge −1": {"vertical_level_eV": 0.11, "relaxation_energy_eV": 0.76}, "eV in a cell of twice the area": 0.88}}], "U = E(q+1) + E(q−1) − 2E(q), in eV, by q": {"0": {"HSE06": 0.07, "HISS": 0.13, "TASK": 0.24, "r²SCAN": 0.39}}, "charge_states": [{"charge": "+1", "formation_energy_eV": {"HSE06": 4.04, "HISS": 3.86, "r²SCAN": 4.74}, "in_HSE06": {"net_spin_moment_mu_B": 0, "atoms": [{"atom": "Ga270", "bonds_angstrom": {"O261": 1.721, "O204": 1.757, "O229": 1.795}, "bond_angles_degrees": [103.8, 126.2, 130.0], "iao_charge": 1.27}, {"atom": "Ga15", "bonds_angstrom": {"N20": 1.874, "N32": 1.875, "N16": 1.886}, "bond_angles_degrees": [112.6, 115.7, 119.4], "iao_charge": 0.97, "iao_charge_in_the_clean_stack": 0.95}, {"atom": "O229", "bonds_angstrom": {"N14": 1.464, "Ga270": 1.795}, "bond_angles_degrees": [119.6], "iao_charge": -0.52, "iao_charge_in_the_clean_stack": -0.86}], "new_bonds_angstrom": {"N14–O229": 1.46, "O204–Ga270": 1.76, "O229–Ga270": 1.8, "O261–Ga270": 1.72}, "broken_bonds_angstrom": {"Ga15–O229": 3.22}, "largest_move_of_a_host_atom_angstrom": {"within 5 Å": 1.82, "beyond": 0.52}, "included_correction_for_periodic_images_eV": 0.13, "near_atoms_angstrom": {"Ga270": [-0.16, 0.11, -0.7], "O229": [0.86, -0.12, 0.75], "O204": [-1.72, 0.6, -0.05], "N14": [0.28, -0.73, 1.95], "O261": [0.32, -0.14, -2.34], "Si199": [-3.02, -0.32, 0.18], "Ga31": [-1.37, 0.0, 2.81], "Ga13": [0.25, -2.74, 1.91], "Ga19": [1.85, 0.01, 2.92], "Ga15": [0.21, 2.66, 2.25], "O207": [-3.02, -1.48, -0.94], "Si196": [-0.43, -1.23, -3.28], "H164": [3.38, -0.29, 1.07], "N8": [-2.97, -0.72, 1.92], "N32": [-1.4, 1.95, 2.9], "O248": [0.23, -3.81, 0.38], "N20": [1.83, 1.97, 2.88], "O242": [-2.03, -0.98, -3.25], "N16": [0.14, 4.53, 2.03]}}, "change of HSE06's formation energy in a cell of twice the area, eV": 0.04}, {"charge": "0", "formation_energy_eV": {"HSE06": 4.85, "HISS": 4.98, "r²SCAN": 4.73}, "in_HSE06": {"net_spin_moment_mu_B": 1, "atoms": [{"atom": "Ga270", "bonds_angstrom": {"O261": 1.775, "O204": 1.807, "O229": 1.916, "N14": 1.97}, "bond_angles_degrees": [90.0, 98.6, 103.5, 108.2, 111.6, 135.5], "iao_charge": 1.14}, {"atom": "O229", "bonds_angstrom": {"Ga15": 1.902, "Ga270": 1.916}, "bond_angles_degrees": [120.0], "iao_charge": -0.38, "iao_charge_in_the_clean_stack": -0.86}], "new_bonds_angstrom": {"N14–Ga270": 1.97, "O204–Ga270": 1.81, "O229–Ga270": 1.92, "O261–Ga270": 1.78}, "largest_move_of_a_host_atom_angstrom": {"within 5 Å": 0.37, "beyond": 0.19}, "hirshfeld_spins": {"O229": 0.82}, "hyperfine_couplings_MHz": [{"atom": "O229", "isotope": "O-17", "isotropic": -51.8, "principal_values": [-317.7, 79.8, 82.5]}, {"atom": "Ga15", "isotope": "Ga-69", "isotropic": -86.5, "principal_values": [-89.7, -85.2, -84.6]}, {"atom": "Ga270", "isotope": "Ga-69", "isotropic": -60.6, "principal_values": [-63.1, -61.0, -57.6]}, {"atom": "O257", "isotope": "O-17", "isotropic": -19.9, "principal_values": [-46.0, -7.0, -6.7]}], "localised_orbitals": [{"eV": 1.49, "spin": "down", "filling": 0.0, "share_on_the_near_atoms": 0.86, "largest_shares": {"O229": 0.77}}], "included_correction_for_periodic_images_eV": 0.0, "near_atoms_angstrom": {"Ga270": [0.0, 0.0, 0.0], "O261": [0.47, -0.53, -1.63], "O204": [-1.73, 0.5, -0.05], "O229": [0.52, 1.81, 0.33], "N14": [0.22, -0.71, 1.82], "Si199": [-3.04, -0.34, 0.23], "Ga31": [-1.37, -0.02, 2.82], "Si196": [-0.25, -1.28, -2.85], "Ga13": [0.19, -2.66, 1.94], "Ga15": [0.19, 2.6, 2.04], "Ga19": [1.77, 0.0, 2.82], "H164": [3.43, -0.31, 1.02], "O242": [-1.85, -1.0, -2.96], "O207": [-3.19, -1.55, -0.84], "N8": [-2.99, -0.75, 1.96], "O248": [0.09, -3.66, 0.4], "N32": [-1.4, 1.94, 2.91]}}, "change of HSE06's formation energy in a cell of twice the area, eV": 0.01, "higher_forms_without_the_electronic_search": {"HSE06": [{"eV_higher": 0.07, "net_spin_moment_mu_B": 1, "new_bonds_angstrom": {"O204–Ga270": 1.76, "O229–Ga270": 1.74, "O261–Ga270": 1.74}}], "r²SCAN": [{"eV_higher": 0.06, "net_spin_moment_mu_B": 1, "new_bonds_angstrom": {"O204–Ga270": 1.77, "O229–Ga270": 1.75, "O261–Ga270": 1.75}}, {"eV_higher": 1.95, "net_spin_moment_mu_B": 1, "new_bonds_angstrom": {"N14–O229": 1.48, "O204–Ga270": 1.79, "O229–Ga270": 1.84, "O261–Ga270": 1.78}, "broken_bonds_angstrom": {"Ga15–O229": 3.43}}]}}, {"charge": "−1", "formation_energy_eV": {"HSE06": 5.73, "HISS": 6.23, "r²SCAN": 5.11}, "in_HSE06": {"net_spin_moment_mu_B": 0, "atoms": [{"atom": "Ga270", "bonds_angstrom": {"O229": 1.774, "O261": 1.804, "O204": 1.812, "N14": 2.072}, "bond_angles_degrees": [100.5, 100.6, 102.0, 104.9, 119.2, 125.9], "iao_charge": 1.13}], "new_bonds_angstrom": {"N14–Ga270": 2.07, "O204–Ga270": 1.81, "O229–Ga270": 1.77, "O261–Ga270": 1.8}, "largest_move_of_a_host_atom_angstrom": {"within 5 Å": 0.34, "beyond": 0.17}, "included_correction_for_periodic_images_eV": 0.15, "near_atoms_angstrom": {"Ga270": [0.0, 0.21, -0.03], "O261": [0.46, -0.53, -1.61], "O204": [-1.79, 0.43, -0.11], "N14": [0.19, -0.69, 1.83], "O229": [0.56, 1.85, 0.35], "Si199": [-3.07, -0.4, 0.21], "Si196": [-0.25, -1.3, -2.82], "Ga31": [-1.37, -0.02, 2.79], "Ga15": [0.2, 2.56, 1.93], "Ga13": [0.17, -2.62, 1.93], "Ga19": [1.73, 0.04, 2.79], "H164": [3.42, -0.3, 1.02], "O242": [-1.86, -1.05, -2.95], "O248": [0.06, -3.65, 0.41], "N8": [-3.01, -0.77, 1.97], "O207": [-3.27, -1.62, -0.84], "N32": [-1.4, 1.94, 2.91]}}, "change of HSE06's formation energy in a cell of twice the area, eV": 0.01}], "to_add_to_HSE06's_formation_energies_eV": {"with Si from amorphous SiO₂ that is in equilibrium with the element O": -8.58}, "agreement_of_the_functionals": {"formation_energies_of_one_sign": "3 of 3"}, "run_times": ["r²SCAN relaxation in our DFT code (269 atoms): 61 s on 16 vCPUs (AMD EPYC).", "search of the defect's forms with the learned potential PET-MAD, 2 runs (269 atoms): 198 to 303 s each on 16 vCPUs (AMD EPYC).", "r²SCAN single point with a search for lower states in our DFT code (269 atoms): 144 s on 16 vCPUs (AMD EPYC).", "r²SCAN rough single points on the proposed forms in our DFT code, 3 runs (269 atoms): 54 to 205 s each on 16 vCPUs (AMD EPYC 9755, Intel Xeon 6975P-C).", "r²SCAN relaxation in our DFT code, 15 runs (269 atoms): 12 to 28 s each on one H100.", "relaxations with a learned potential, and not DFT, 6 runs (269 atoms): 8 to 18 s each on one shared H100.", "r²SCAN single point with a search for lower states in our DFT code, 4 runs (269 atoms): 13 to 28 s each on one H100.", "HSE06 relaxation in our DFT code (269 atoms): 459 s on 16 vCPUs (AMD EPYC).", "HSE06 single point with a search for lower states in our DFT code (269 atoms): 43 s on one H200.", "HSE06 relaxation in our DFT code, 7 runs (269 to 538 atoms): 17 to 153 s each on one H100.", "HSE06 single point with a search for lower states in our DFT code, 5 runs (269 atoms): 42 to 107 s each on one H100.", "HISS single point with a search for lower states in our DFT code, 3 runs (269 atoms): 57 to 90 s each on one H100.", "HISS single point with a search for lower states in our DFT code (269 atoms): 66 s on one H200.", "TASK single point with a search for lower states in our DFT code, 3 runs (269 atoms): 13 to 18 s each on one H100.", "TASK single point with a search for lower states in our DFT code (269 atoms): 142 s on 16 vCPUs (AMD EPYC).", "HSE06 relaxation in our DFT code (538 atoms): 42 s on one H200."]}